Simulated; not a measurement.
{"formula": "TlInTe2", "space_group": "I4/mcm", "property": "Bader charges", "method": {"name": "r²SCAN+rVV10, with Bader's analysis of the density", "program": "our DFT code", "known_error": "In our tests on over 100 crystals, our DFT code's and VASP's mean charges of an element differed by 0.01 e in the median, and by about 0.3 e at most, in perchlorates, where our DFT code's match a calculation with all the electrons."}, "notes": ["A Bader charge is not an oxidation state: in a salt it's usually smaller, and in an alloy it also counts how the atoms share the space.", "Our own script averages the atoms' charges, and gives any maximum of the density on a bond between two like atoms of a non-metal or metalloid to those atoms.", "The values leave out spin–orbit coupling.", "The remaining notes are on the crystal's structure and ground state.", "Without spin–orbit coupling, a narrow gap in r²SCAN+rVV10 of a compound of Sb, Te, Hg or Tl can be too wide as well as too narrow."], "structure": {"cell": {"a": 8.524, "c": 7.22}, "sites": [["Tl", "4a", 0, 0, 0.25], ["In", "4b", 0, 0.5, 0.25], ["Te", "8h", 0.1803, 0.6803, 0]], "relaxed_in": "r²SCAN+rVV10", "starting_structure": "a measured one from the Crystallography Open Database"}, "values": {"mean_charges_e": {"Tl": 0.5, "In": 0.82, "Te": -0.66}, "mean_basin_volumes_Å3": {"Tl": 29.6, "In": 22.2, "Te": 39.7}}, "ground_state": {"method": "r²SCAN+rVV10", "program": "our DFT code", "energy_above_hull_meV_per_atom": 0, "magnetic_order": "none"}, "run_times": {"this_property": ["Our DFT code, r²SCAN+rVV10 single point with Bader charges (8 atoms, 144 k-points): 18 s on 4 vCPUs (AMD EPYC)."]}}